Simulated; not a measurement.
{"formula": "MgPdCuAl", "space_group": "F-43m", "property": "orbital make-up of the electronic states", "method": {"name": "r²SCAN, with Löwdin's projections of the states", "program": "our DFT code", "known_error": "In our tests on 61 crystals, our DFT code and VASP agreed within 0.05 eV on a centre and 1 point on a share nine times in ten, but another choice of orbitals often changes a share by 10 to 60% of itself, and typically moves a centre by 0.1 eV, or by 0.3 for an early metal's d and 0.7 for a metal's p."}, "notes": ["Our DFT code projects the states on free atoms' orbitals, made orthogonal by Löwdin's method, and our own script averages over energy, so counts and shares are approximate.", "A shell's centre is the mean energy of the middle 80% of its filled states, over all its element's atoms, and its marks are the means around their 10% and 90% points. Its count includes its share of the bonds, so a formally empty shell has one too.", "Energies are from the Fermi level, and states are counted down to −12 eV, or −17 for Al 3p. A shell may have gaps between its marks, so its centre is a mean and needn't be a level. Weight in a distant band can pull a mark far out, and the centre too.", "Densities of states are of both spins, and are converged to about 5%, except beside narrow peaks and in dips. Those at the Fermi level are averaged over about 0.1 eV, so beside a steep edge they take in its tail.", "The rest of the states lies in shells that aren't named, such as most elements' outer s, or in no orbital, as between the atoms. Most metals' empty p shells aren't projected on, so their neighbours' counts and shares take in part of that weight."], "values": {"filled_shells": {"Pd 4d": {"electrons_per_atom": 9.5, "centre_eV": -3.78, "lower_mark_eV": -5.2, "upper_mark_eV": -2.3}, "Cu 3d": {"electrons_per_atom": 9.8, "centre_eV": -3.45, "lower_mark_eV": -4.4, "upper_mark_eV": -2.7}, "Al 3p": {"electrons_per_atom": 2.9, "centre_eV": -3.36, "lower_mark_eV": -6.4, "upper_mark_eV": -0.6}}, "states_at_the_fermi_level_per_eV_per_atom": 0.28, "mean_states_per_eV_per_atom_in_ranges_from_the_fermi_level": {"−1.5 to 0 eV": 0.37, "−0.3 to 0 eV": 0.3, "0 to 0.3 eV": 0.27, "0 to 1.5 eV": 0.23}, "shares_at_the_fermi_level_percent": {"Al 3p": 44, "Pd 4d": 16, "Cu 3d": 7, "the rest": 33}, "states_at_the_fermi_level_per_eV_per_atom_of_its_element": {"Pd 4d": 0.18, "Cu 3d": 0.078, "Al 3p": 0.49}}, "structure": {"cell": {"a": 6.128}, "sites": [["Mg", "4a", 0, 0, 0], ["Pd", "4c", 0.25, 0.25, 0.25], ["Cu", "4d", 0.75, 0.75, 0.75], ["Al", "4b", 0.5, 0.5, 0.5]], "relaxed_in": "r²SCAN", "starting_structure": "a calculated one from the Open Quantum Materials Database"}, "ground_state": {"method": "r²SCAN", "program": "our DFT code", "energy_above_hull_meV_per_atom": 35, "magnetic_order": "none"}, "notes_on_the_results": {"notes": ["Within 1.5 eV of the Fermi level the density of states, per eV and atom and averaged over about 0.1 eV, is highest (0.48) at −1.45 eV. It stays above half of that from −1.78 to +0.58 eV, which reaches beyond those 1.5 eV. Within 1.5 eV of the Fermi level it is lowest (0.19) at +1.30 eV."]}, "run_times": {"this_property": ["Our DFT code, r²SCAN single point with density of states (4 atoms, 10×10×10 k-mesh, 19×19×19 k-mesh for the density of states): 14 s on 4 vCPUs (AMD EPYC)."]}}